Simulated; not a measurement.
{"formula": "FrLuCuS3", "space_group": "Cmcm", "property": "electric field gradients and quadrupole couplings", "method": {"name": "r²SCAN+rVV10", "program": "dft", "known_error": "In our tests on 74 crystals, none a known magnet or with a U, 83 quadrupole couplings lay typically 10% from the measured ones, but small ones can be far off, and in four salts with nearly degenerate d orbitals Fe's Mössbauer splittings were mostly 1.6 to 3 times too large."}, "notes": ["The gradients are for atoms at rest. Vzz is the tensor's principal value of largest size. A coupling is the size of eQVzz/h, for the isotope's tabulated quadrupole moment Q (Stone, IAEA, INDC(NDS)-0833, 2021). A site's number counts its element's sites in the structure's order.", "Spin–orbit coupling is left out, which can move the gradients at and beside Lu. In our tests it moved some heavy elements' by next to nothing, and Bi's in Bi₂Se₃ by over half.", "We haven't compared a gradient at Fr with measurement, so the known error doesn't cover it.", "The gradients are those of the magnetic state, whose order, uneven filling of the orbitals or slight distortion can give a site a gradient or an asymmetry that the structure's symmetry forbids. Where it makes a site's atoms differ, the largest is given. An NQR line leaves out the hyperfine field of that order, which would split it.", "The remaining notes are on the crystal's structure and ground state.", "Nearly all the compounds of Fr from which the hull is built are copies of like elements' compounds, so a missing competing phase is likelier than usual.", "r²SCAN+rVV10 can give a metal moments that are too large, or that the real one lacks, and can choose the wrong order."], "caution": "Some of these results are doubtful; see the notes after them.", "structure": {"cell": {"a": 3.913, "b": 15.218, "c": 10.375}, "sites": [["Fr", "4c", 0, 0.2643, 0.25], ["Lu", "4a", 0, 0, 0], ["Cu", "4c", 0, 0.5463, 0.25], ["S", "4c", 0, 0.9634, 0.25], ["S", "8f", 0, 0.3864, 0.5541]], "relaxed_in": "r²SCAN+rVV10", "starting_structure": "a guess, made by putting other elements into another crystal's structure, with its cell estimated from like compounds, by learned potentials and a fit to DFT's volumes"}, "values": {"sites": {"Fr": {"Vzz_1e21_V_per_m2": 20.7, "asymmetry": 0.28}, "Lu": {"Vzz_1e21_V_per_m2": 7.26, "asymmetry": 0.47, "isotope": "175Lu", "quadrupole_coupling_size_MHz": 613, "highest_NQR_line_MHz": 128}, "Cu": {"Vzz_1e21_V_per_m2": -4.76, "asymmetry": 0.64, "Vzz_axis": "along b", "isotope": "63Cu", "quadrupole_coupling_size_MHz": 25.3, "highest_NQR_line_MHz": 13.5}, "S1": {"Vzz_1e21_V_per_m2": -6.32, "asymmetry": 0.42, "isotope": "33S", "quadrupole_coupling_size_MHz": 10.6, "highest_NQR_line_MHz": 5.45}, "S2": {"Vzz_1e21_V_per_m2": 6.19, "asymmetry": 0.13, "isotope": "33S", "quadrupole_coupling_size_MHz": 10.4, "highest_NQR_line_MHz": 5.21}}}, "ground_state": {"method": "r²SCAN+rVV10", "program": "dft", "energy_above_hull_meV_per_atom": 16, "magnetic_order": "antiferromagnetic", "kind_of_order_is_decided_in_this_method": false}, "notes_on_the_results": {"notes": ["At Cu, a coarser mesh of k-points changes the gradient by 10%.", "By Löwdin's projections, Cu's d orbitals hold 9.57 electrons, and dxy + dx²−y² − (dxz + dyz)/2 − dz² is −0.21, with z along the axis of Vzz. These counts move charge from anions to cations, so they compare only between sites with like neighbours, and to about 0.03 electron. A positive imbalance makes Vzz more positive, but uneven p orbitals, which aren't counted, often outweigh it.", "At Fr, Lu, S1 and S2, a coarser mesh of k-points may change the gradient by up to a quarter, or by 0.04 × 10²¹ V/m² where it is small.", "The remaining notes are on the crystal's structure and ground state.", "The magnetic order is undecided, since the lowest states are too close to rank with confidence."]}, "run_times": {"this_property": ["r²SCAN+rVV10 single point with electric field gradients, 2 runs (24 atoms, spin-polarised): 2.6 min (168 k-points) and 3.4 min (288 k-points) on 16 vCPUs (Intel Xeon).", "r²SCAN+rVV10 single point (24 atoms, 160 k-points, spin-polarised): 2.0 min on 16 vCPUs (Intel Xeon).", "Together these used 2.1 vCPU-hours."]}}